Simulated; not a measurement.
{"formula": "B6As", "space_group": "R-3m", "property": "point defect", "of": {"defect": "interstitial H"}, "method": {"name": "HSE06 supercell at one k-point, with the atoms held where r²SCAN left them after a search in PBEsol, and corrected for its size", "program": "VASP 6.6.1, with our DFT code for the band gap and the permittivities, our DFT code for the step to the valence-band top, and pydefect 0.10.1 for the correction", "known_error": "Hydrogen's levels were 0.09 eV from measured ones on average in eight semiconductors, though in wide gaps it came out deep where a shallow state is also seen. Any check of this hybrid's levels against measurement, here or in the notes, used r²SCAN's step from the supercell's highest filled level to the valence-band top. None was repeated with the hybrid's own step, which is used here. That step is calculated in our DFT code, and is taken to be the same in VASP."}, "notes": ["Charges from +1 to −1 were calculated, in a supercell of 112 atoms whose images lie 10.6 Å apart. There, at one mean-value k-point, away from Γ, VASP relaxed 13 defect structures with PBEsol, and then, with r²SCAN, the best at each charge that the defect held. A relaxation stops, often at its first step in the second functional, once it is predicted to gain under 4 meV more in the first or 8 meV in the second, and that gain is counted. One that runs out of steps may have up to 50 meV left. The size correction (after Kumagai and Oba) uses a static permittivity of 7.5 to 8.2 by axis.", "Only its likeliest places were calculated, so a lower one may have been missed. Only the nearest neighbours are listed, so longer bonds may be left out.", "The remaining notes are on the crystal's structure and ground state.", "The gap in r²SCAN is typically 20 to 30% too narrow, by our tests."], "caution": "Some of these results are doubtful; see the notes after them.", "values": {"host_band_gap_eV": 3.4, "stable_charges": [1, -1], "transition_levels": [{"charges": "+1/-1", "above_valence_band_eV": 2.72, "below_conduction_band_eV": 0.68}]}, "structure": {"cell": {"a": 6.132, "c": 11.896}, "sites": [["B", "18h", 0.1033, 0.8967, 0.3816], ["B", "18h", 0.1503, 0.8497, 0.5279], ["As", "6c", 0, 0, 0.1004]], "relaxed_in": "r²SCAN", "starting_structure": "a calculated one from the Materials Project"}, "ground_state": {"method": "r²SCAN", "program": "our DFT code", "energy_above_hull_meV_per_atom": 0, "magnetic_order": "none"}, "notes_on_the_results": {"notes": ["VASP then ran HSE06 on three of the defect's structures and on the perfect cell, with the atoms held. Those are the states that were stable in r²SCAN or might become so, and the hybrid hasn't tested any other charge. The valence-band top is the perfect cell's highest level, moved by HSE06's own step from its k-point to the true top, and the gap of 3.4 eV is HSE06's by our DFT code. The step from the perfect cell's highest filled level to the valence-band top is 0.37 eV, by two HSE06 runs in our DFT code on r²SCAN's structures: the perfect supercell at its one k-point, and the crystal's own cell on a k-mesh. Having only one k-point shifts that level, usually downwards through the exact exchange, and counting the step from it cancels that error.", "As the Fermi level rises through the gap, the defect's charge goes from +1 to −1. (+1/−1) lies 2.72 eV above the valence-band top and 0.68 eV below the conduction-band bottom. It takes more than one electron at once (negative U), and there the charge 0 lies 0.38 eV higher.", "Counting from the valence-band top, the study from r²SCAN's energies, in the same gap, has (+1/−1) at 2.74 eV.", "At a charge of +1, it has 2 B at 1.23 to 1.28 Å. At a charge of −1, it has 1 As at 1.54 Å.", "HSE06 often makes so wide a gap too narrow, by a few tenths of an eV or, in the widest, by over 2 eV, so levels may lie further from one edge or both than is given, and one just inside the true gap may be missed."]}, "run_times": {"this_property": ["Our DFT code, r²SCAN single point (14 atoms, 80 k-points): 4 s on 4 vCPUs (AMD EPYC 9R14).", "Our DFT code, HSE06 single point with band energies (14 atoms, 80 k-points, bands at 5 k-points): 41 s on 16 vCPUs (AMD EPYC).", "Our DFT code, r²SCAN single point with band energies (14 atoms, 175 k-points, bands at 4 k-points): 8 s on 4 vCPUs (AMD EPYC).", "Our DFT code, r²SCAN DFPT Γ-point phonons, permittivity and Born charges with their ground state (14 atoms, 5×5×5 k-mesh, further k-points of its own for the field's response): 18 s on 16 vCPUs (AMD EPYC).", "pydefect, finite-size charge corrections, 15 runs: 2 to 4 s each on 4 vCPUs, summing to 35 s.", "Our DFT code, HSE06 single point of the perfect supercell for the step to the valence-band top (112 atoms, 1 k-point): 41 s on 16 vCPUs (Intel Xeon).", "Our DFT code, HSE06 single point with band edges for the step to the valence-band top (14 atoms, 125 k-points): 31 s on 16 vCPUs (Intel Xeon).", "Its runs, timed or not, include those on the perfect crystal, and the semilocal search for the defect's structures."]}}